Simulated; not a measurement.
{"formula": "Ni3Ti3Te2O16", "space_group": "Cm", "property": "relaxed structure and formation energy", "method": {"name": "r²SCAN+U (U = 2.4 eV on Ni and 1.4 eV on Ti)", "program": "dft", "known_error": "On oxides and halides with a U in our tests, it missed measured formation enthalpies by 0.03 eV per atom and volumes by 1% on average. Its competing phases and elements may have used one too. Put on one zero, their energies agreed within 0.13 meV per atom in nine of ten, but about one magnetic run in fifty ended in another state."}, "notes": ["A learned potential took the relaxation's first steps, and DFT finished it. No distortion of lower symmetry was looked for, except any that an order of spins or orbitals brings, so the crystal may be unstable against one.", "The values with spin–orbit coupling rest on a further run, with no atom moved and the spins started along c. All the others leave it out.", "The hull is built from a list of measured and predicted phases of these elements, in the same method. Most of those were relaxed by a learned potential and then loosely by DFT, which in a few left the potential's cell as it was.", "The energies of the metals with a U, and of O₂, F₂ and Cl₂, each have a shift that is fitted to measured formation enthalpies.", "A label such as Ni1 counts that element's sites, in the structure's order.", "The formation energy is relative to Ni's fitted energy, Ti's fitted energy, trigonal Te and O₂'s fitted energy.", "In our tests on oxides of divalent Mn or Ni, the gap in r²SCAN with a U was mostly too narrow, by up to 1.8 eV.", "r²SCAN+U can choose the wrong magnetic order, or give one to a crystal that really has none."], "caution": "Some of these results are doubtful; see the notes after them.", "structure": {"cell": {"a": 10.315, "b": 5.848, "c": 9.12, "beta": 90.9}, "sites": [["Ni", "2a", 0, 0, 0], ["Ni", "4b", 0.0824, 0.2536, 0.5023], ["Ti", "2a", 0.3303, 0, 0.5121], ["Ti", "4b", 0.2579, 0.2512, 0.0043], ["Te", "2a", 0.5099, 0, 0.7782], ["Te", "2a", 0.8461, 0, 0.2832], ["O", "2a", 0.0089, 0, 0.3867], ["O", "2a", 0.1632, 0, 0.5951], ["O", "2a", 0.1769, 0, 0.093], ["O", "2a", 0.3546, 0, 0.9005], ["O", "2a", 0.5058, 0, 0.4069], ["O", "2a", 0.6468, 0, 0.6306], ["O", "2a", 0.6979, 0, 0.1421], ["O", "2a", 0.8231, 0, 0.895], ["O", "4b", 0.0891, 0.2639, 0.8904], ["O", "4b", 0.2687, 0.2619, 0.397], ["O", "4b", 0.4066, 0.2767, 0.1432], ["O", "4b", 0.4249, 0.2145, 0.6444]], "relaxed_in": "r²SCAN+U (U = 2.4 eV on Ni and 1.4 eV on Ti)", "before_relaxation": {"source": "a calculated one from the Alexandria database", "space_group": "Cm", "cell": {"a": 10.469, "b": 5.912, "c": 9.214, "beta": 91.35}, "sites": [["Ni", "2a", 0, 0, 0], ["Ni", "4b", 0.0822, 0.253, 0.5027], ["Ti", "2a", 0.3296, 0, 0.5133], ["Ti", "4b", 0.2588, 0.2512, 0.0039], ["Te", "2a", 0.5093, 0, 0.7789], ["Te", "2a", 0.8466, 0, 0.2834], ["O", "2a", 0.0108, 0, 0.3856], ["O", "2a", 0.1651, 0, 0.5951], ["O", "2a", 0.1775, 0, 0.0905], ["O", "2a", 0.3547, 0, 0.9024], ["O", "2a", 0.5049, 0, 0.4073], ["O", "2a", 0.6462, 0, 0.6307], ["O", "2a", 0.6986, 0, 0.1418], ["O", "2a", 0.8218, 0, 0.8946], ["O", "4b", 0.0894, 0.2634, 0.8919], ["O", "4b", 0.2707, 0.261, 0.3978], ["O", "4b", 0.4065, 0.2766, 0.1426], ["O", "4b", 0.424, 0.2146, 0.645]]}}, "values": {"formation_energy_eV_per_atom": -1.836, "energy_above_hull_meV_per_atom": 123, "band_gap_eV": 0.43, "gap_is_direct": true, "least_direct_gap_eV": 0.43, "density_g_per_cm3": 5.02, "volume_Å3_per_atom": 11.46, "magnetic_order": "ferromagnetic", "kind_of_order_is_decided_in_this_method": false, "net_moment_μB_per_formula_unit": 4.0, "formation_energy_with_spin_orbit_eV_per_atom": -1.83, "band_gap_with_spin_orbit_eV": 0.43, "dimensions_of_bonding": 3, "is_polar": true, "nearest_neighbours_Å": {"Ni–O": 1.85, "Ti–O": 1.88, "Te–O": 1.9}, "neighbours": {"Ni1": "6 O at 2.00 to 2.09 Å [NiO₆ octahedron, angles 77 to 100°]", "Ni2": "6 O at 1.85 to 2.16 Å [NiO₆ octahedron, uneven bonds, angles 79 to 100°]", "Ti1 and Ti2": "6 O at 1.88 to 2.06 Å [TiO₆ octahedron, angles 78 to 103°]", "Te1 and Te2": "6 O at 1.90 to 1.98 Å [TeO₆ octahedron, angles 80 to 96°]", "O1 and O6": "1 Te at 1.91 to 1.97 Å and 2 Ni at 1.96 to 1.97 Å", "O2 and O5": "1 Ti at 1.89 to 2.06 Å and 2 Ni at 1.85 to 1.89 Å", "O3 and O8": "2 Ti at 1.88 to 1.89 Å and 1 Ni at 2.00 to 2.05 Å", "O4 and O7": "1 Te at 1.97 to 1.98 Å and 2 Ti at 2.02 to 2.03 Å", "O9, O10, O11 and O12": "1 Te at 1.90 to 1.95 Å, 1 Ti at 1.96 to 2.01 Å and 1 Ni at 2.06 to 2.16 Å"}, "shortest_distances_of_other_pairs_Å": {"Ni–Ni": 2.88, "Ni–Ti": 2.89, "Ti–Ti": 2.91}, "lowest_mixture_of_other_formulas": [{"formula": "TiO2", "space_group": "I4_1/amd", "share_of_atoms": 0.375, "formation_energy_eV_per_atom": -3.301, "structure_is_from": "the Materials Project"}, {"formula": "NiTeO4", "space_group": "P2_1/c", "share_of_atoms": 0.375, "formation_energy_eV_per_atom": -1.219, "structure_is_from": "the Materials Project"}, {"formula": "Ni3TeO6", "space_group": "R3", "share_of_atoms": 0.208, "formation_energy_eV_per_atom": -1.263, "structure_is_from": "the Materials Project"}, {"formula": "O2", "share_of_atoms": 0.042}], "energy_above_that_mixture_meV_per_atom": 123}, "notes_on_the_results": {"notes": ["Through its 6 O, Ni1 shares edges with 4 Ti and 1 Te, and corners with 2 Te. Through its 6 O, Ni2 shares edges with 2 Ni, 2 Ti and 1 Te, and corners with 2 Te. Through its 6 O, Ti1 shares edges with 4 Ni and 1 Te, and corners with 2 Te. Through its 6 O, Ti2 shares edges with 2 Ni, 2 Ti and 1 Te, and corners with 2 Te. Through its 6 O, Te1 shares edges with 2 Ni and 1 Ti, and corners with 2 Ni and 4 Ti. Through its 6 O, Te2 shares edges with 1 Ni and 2 Ti, and corners with 4 Ni and 2 Ti.", "The TiO₂ in the mixture lies 8 meV per atom below its usual form, which is in space group P4_2/mnm (COD 9001681).", "No other structure of this formula was found to lie lower.", "The magnetic order is undecided, since the lowest states are too close to rank with confidence.", "Occupations of the d shells' natural orbitals, out of 1 for each spin, with U = 2.4 eV on Ni and 1.4 eV on Ti: Ni1, majority 1.00 × 2, 0.99 × 3 and minority 0.99 × 3, 0.16, 0.14; Ni2, majority 1.00 × 2, 0.99 × 2, 0.65 and minority 1.00 × 2, 0.99, 0.32, 0.20; Ti1, majority 0.30, 0.29, 0.18, 0.15 × 2 and minority 0.30, 0.29, 0.18, 0.15, 0.14; Ti2, 0.31, 0.27, 0.19, 0.17, 0.14 in both spins.", "The electrons with a U may settle in several states, and this is the lowest that a search found in this cell.", "The band gap is direct, at the zone-boundary point k = (0.5, 0.5, 0). Both edges of the gap belong to the majority spin. The conduction bands are as low at a point near k = (0.21, 0.48, 0.15), to within 0.01 eV. Here k is in the reciprocal axes of the conventional cell.", "Spin–orbit coupling changes the gap by at most a third, and on average narrows the direct gaps by under a third of the least one, so the bands are taken not to be inverted by it."]}, "run_times": {"relaxation_and_ground_state": ["The learned potential PET-OMat, first guess at the structure, which DFT may not use (24 atoms): 11 s on 4 vCPUs (AMD EPYC).", "r²SCAN+U single point, 5 runs (24 atoms): from 29 s (24 k-points, spin-polarised, light settings) to 53 s (36 k-points, spin-polarised) on 4 vCPUs (AMD EPYC), summing to 3.2 min.", "r²SCAN+U single point, 25 runs (spin-polarised): from 18 s (24 atoms, 36 k-points) to 1.8 min (48 atoms, 64 k-points, light settings) on 16 vCPUs (AMD EPYC), summing to 21 min.", "r²SCAN+U search for the lowest filling of the orbitals, 3 runs (24 atoms, spin-polarised, light settings): from 44 s (16 k-points) to 2.1 min (9 k-points) on 4 vCPUs (AMD EPYC), summing to 4.3 min.", "r²SCAN+U relaxation (24 atoms, 75 k-points, spin-polarised, 8 steps): 60 s on 16 vCPUs (AMD EPYC).", "r²SCAN+U single point with band energies, 4 runs (24 atoms, spin-polarised): from 23 s (48 k-points, bands at 16 k-points) to 2.0 min (160 k-points, bands at 151 k-points) on 16 vCPUs (AMD EPYC), summing to 4.2 min.", "r²SCAN+U+SOC single point with band energies, 2 runs (24 atoms, 48 k-points): 5.0 min (bands at 16 k-points) and 19 min (with a search for the band edges over many further k-points) on 16 vCPUs (AMD EPYC).", "Together these used 14 vCPU-hours."]}}